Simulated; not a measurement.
{"step": "Ni(PF3)2* → Ni(PF3)* + PF3*", "face": "NiAl(100)", "about": "Part of a network of reactions for the thermal atomic layer deposition of NiAl on itself. The slab was cut from the crystal at rev-vdW-DF2's lattice (a = 2.881 Å), and is 8.6 Å thick, with its lowest 57% of atoms held and Al outermost. In rev-vdW-DF2 its surface energy is 26% above that of the lowest face that was tried, (110), at chemical potentials midway between those of the film's equilibria with its two neighbouring solids. In rev-vdW-DF2's tests of this slab with Cl, CO and an adatom, a finer k-mesh than the energies' moved an energy of adsorption by up to 0.02 eV (1.4%), a wider cell (where the site was the same) by 0.007 eV (0.4%), and more held layers by 0.03 eV (1.9%), where the percentages are of those energies' mean size.", "method": "Plane-wave PAW DFT in our DFT code. rev-vdW-DF2 made the structures and vibrations, from starts that learned potentials proposed, and r²SCAN+rVV10, optB88-vdW and RPBE are single points on those structures. optB88-vdW is close kin to rev-vdW-DF2, so their agreement shows little, and RPBE has no dispersion, so it binds large fragments too weakly. A star marks what is adsorbed. Each fragment is alone in its cell on a clean face, where a film that grows is crowded and rough. Energies are electronic, with no zero-point energy unless they say so. The slab is Al48Ni36, with its lowest 48 atoms held, in a cell of 1.00 nm² by 25 Å, with a dipole correction. Its k-mesh is 2×2 shifted for structures and 3×3 shifted for energies, which are extrapolated from a Gaussian smearing of 0.2 eV. Each energy had a search for lower electronic states. rev-vdW-DF2's also tested for a magnet, and the other methods have spin only where it found one. Wavenumbers are with the slab held still, so by the reduced mass the stretch of a bond to one of its atoms is too low, by up to about half where that atom is much the lighter. Reactants and products are each at their lowest found, and apart, from runs that aren't among those timed here. Atoms count as bonded within 1.22 times the sum of their covalent radii plus 0.1 Å, and hollows of different stacking aren't told apart.", "search": "The learned potential PET-MAD began 18 scans and 40 guesses with the bonds half made, and refined the lowest, which it also tried at 24 other places. Another learned potential climbed from 32 copies of the lowest tops. A second search began from a low pose of Ni(PF3)2* that DFT had relaxed, and DFT also tried pulling that apart. DFT tried 3 of the lowest paths, and a lower one may exist. Moves between sites and conformers are taken to be faster than the step. One calculator jumped between all these structures, which is the likely cause of any warning on its trajectory's energy.", "known_errors": ["Against 15 barriers of small molecules on Ru, Rh, Ir and NiAl, derived from measurements (three are those of functionals that match molecular beams, one of them RPBE), the mean absolute error was 0.41 eV (46% of the mean size) in rev-vdW-DF2, 0.50 (55%) in r²SCAN+rVV10, 0.35 (39%) in optB88-vdW and 0.16 (18%) in RPBE. On average rev-vdW-DF2 put the 7 from the gas 0.56 eV (77%) too low, the 5 splittings on the surface 0.29 eV (31%) too low and the 3 recombinations 0.28 eV (22%) too high. In rev-vdW-DF2, 29 differences between them of over 0.2 eV (0.87 on average) were 58% off, and 86% had the right sign. So rev-vdW-DF2 missed our pass mark (0.2 eV and 25%, with differences under 50% off and 85% right in sign). RPBE met it. Trends between faces are barely tested. No measured case had a halogen, a precursor or a large ligand, or was on Mo or a silicide.", "In all 26 whole reactions that were checked against tabulated enthalpies (of metal halides, carbonyls and RuO₄), all four methods put the way from the gaseous precursor to the film too far uphill, by a mean 1.6 to 1.9 eV a molecule (47% to 57% of the mean size). Their spread doesn't show this error, and how it's shared among the steps is unknown.", "A random 162 steps were searched again on PET-MAD alone, about three times as hard and from another seed. In rev-vdW-DF2 its top was over 0.1 eV lower (about 14% of a typical barrier) in 24, and that much higher in 11. Only 10 of the lower ones were converged saddles that lead to the products, and those were at most 0.5 eV lower.", "As a test of the program alone, VASP made r²SCAN+rVV10 single points on the same structures for 1099 steps of smaller fragments without spin. Its barriers differed from our DFT code's by a mean 0.004 eV (0.6% of their mean size), and by at most 0.03."], "outcome": "On the lowest proposed path DFT found no saddle, and its start relaxed straight to the products. The top is no stationary point: DFT relaxed it with its reacting coordinates held where PET-MAD's path was highest, and with springs on any other bond within the adsorbate that was about to part.", "top_above_the_reactants_eV": {"r²SCAN+rVV10": 0.81, "optB88-vdW": 0.49, "RPBE": 0.54}, "reaction_energy_eV": {"rev-vdW-DF2": -1.19, "r²SCAN+rVV10": -0.96, "optB88-vdW": -1.32, "RPBE": -1.04, "range": "0.36 eV, 32% of their mean size (0.36 eV without RPBE)", "signs": "agree"}, "rates": {"about": "By transition-state theory, at kT/h over the highest in free energy of the top and the two sides, with no tunnelling, diffusion or count of equivalent paths. Where two fragments meet, a constant is per site, and is to be multiplied by both coverages. The adsorbate's atoms vibrate harmonically on a rigid slab, with imaginary modes and those under 50 cm⁻¹ raised to that, which understates the entropy of what is loosely bound.", "°C": [200, 300, 400], "forward": {"rev-vdW-DF2_zero_point_change_to_the_top_eV": -0.03, "rev-vdW-DF2_prefactor_over_the_top_at_300_°C_per_s": "6.2e+12", "log10_rate_constant_per_s": {"rev-vdW-DF2": [7.1, 8.1, 8.9], "r²SCAN+rVV10": [4.5, 6.0, 7.0], "optB88-vdW": [7.8, 8.7, 9.4], "RPBE": [7.3, 8.3, 9.0], "range": [3.3, 2.7, 2.4], "range_without_RPBE": [3.3, 2.7, 2.4]}}, "backward": {"rev-vdW-DF2_zero_point_change_to_the_top_eV": 0.04, "rev-vdW-DF2_prefactor_over_the_top_at_300_°C_per_s": "4.6e+12", "log10_rate_constant_per_s": {"rev-vdW-DF2": [-6.4, -3.1, -0.8], "r²SCAN+rVV10": [-6.6, -3.2, -0.9], "optB88-vdW": [-7.0, -3.6, -1.2], "RPBE": [-4.6, -1.6, 0.5], "range": [2.4, 2.0, 1.7], "range_without_RPBE": [0.6, 0.5, 0.4]}}}, "in_rev-vdW-DF2": {"apart": {"Ni(PF3)2*": "Ni to 4 Al and 1 Ni", "Ni(PF3)*": "Ni to 4 Al and 1 Ni", "PF3*": "P to 4 Al; F to 1 Al (×2)"}, "along_the_path": {"top": {"eV_against_the_top_on_the_structures_mesh": 0.0, "parting_Ni1–P7_Å": 3.55, "bonded": "Ni to 4 Al and 1 Ni; P to 2 Al"}, "after": {"eV_against_the_top_on_the_structures_mesh": -0.1, "parting_Ni1–P7_Å": 4.53, "bonded": "Ni to 4 Al and 1 Ni; P to 1 Al"}}, "at_the_top": {"bonds_to_the_slab_Å": {"Ni1–Al(s)": [2.31, 2.34, 2.35, 2.38], "Ni1–Ni(s)": [2.59], "P7–Al(s)": [2.65, 2.66]}, "own_bonds_Å": {"Ni1–P3": 2.06, "F2–P3": 1.59, "P3–F4": 1.58, "P3–F5": 1.58, "F6–P7": 1.59, "P7–F8": 1.61, "P7–F9": 1.6}, "bader_charge_e": -2.43, "bader_charges_e": {"Ni1": -1.76, "F2": -0.81, "P3": 2.33, "F4": -0.79, "F5": -0.8, "F6": -0.81, "P7": 1.81, "F8": -0.81, "F9": -0.8}, "work_function_eV": {"clean": 4.22, "with_it": 5.16}, "d_band_centre_of_the_bonded_atoms_when_clean_eV": -1.98, "largest_move_of_a_slab_atom_Å": 0.11, "wavenumbers_cm-1": "14 22 24 32 52 55 103 110 133 142 151 158 222 234 299 324 341 344 351 452 498 708 729 794 802 808 835", "structure_Å": "Ni1 0.00 0.00 1.17; F2 -1.55 1.58 3.42; P3 -0.24 0.76 3.07; F4 -0.26 -0.21 4.31; F5 0.81 1.81 3.63; F6 2.39 -2.00 3.14; P7 1.52 -3.01 2.28; F8 2.00 -4.39 2.98; F9 0.19 -2.97 3.16; Ni(s) -0.01 -0.05 -1.42; Al(s) 2.05 0.29 0.08; Al(s) -2.03 -0.49 0.09; Al(s) 0.39 -2.07 0.07; Al(s) -0.39 1.96 0.01; Al(s) 2.85 -3.63 0.05"}}, "run_times": ["a search for a fragment's poses with the learned potential PET-MAD (93 atoms): 1,231 s on 16 vCPUs (Intel Xeon).", "a search for a step's saddles with the learned potential PET-MAD, 2 runs (93 atoms): 2,264 to 2,508 s each on 16 vCPUs (AMD EPYC, Intel Xeon).", "rev-vdW-DF2 search for a saddle and its ends in our DFT code, with the learned potential PET-MAD choosing the steps, 4 runs (93 atoms): 447 to 2,599 s each on 16 vCPUs (AMD EPYC, Intel Xeon).", "rev-vdW-DF2 relaxation of a slab in our DFT code (84 atoms): 53 s on 16 vCPUs (Intel Xeon).", "rev-vdW-DF2 single point on a slab in our DFT code, with a search for lower electronic states, 3 runs (84 to 93 atoms): 25 to 516 s each on 16 vCPUs (AMD EPYC, Intel Xeon).", "r²SCAN+rVV10 single point on a slab in our DFT code, with a search for lower electronic states, 2 runs (84 to 93 atoms): 214 to 264 s each on 16 vCPUs (Intel Xeon).", "optB88-vdW single point on a slab in our DFT code, with a search for lower electronic states, 2 runs (84 to 93 atoms): 37 to 85 s each on 16 vCPUs (AMD EPYC).", "RPBE single point on a slab in our DFT code, with a search for lower electronic states, 2 runs (84 to 93 atoms): 40 to 58 s each on 16 vCPUs (AMD EPYC, Intel Xeon).", "searches for saddles and their ends with a learned potential, and not DFT (93 atoms): 12 s on one shared H100.", "rev-vdW-DF2 force constants of an adsorbate by finite differences in our DFT code, 2 runs (93 atoms): 341 to 365 s each on 16 vCPUs (AMD EPYC, Intel Xeon)."]}